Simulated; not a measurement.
{"formula": "Hf5ZrAl3", "space_group": "P6_3/mcm", "property": "optical response and colour of a metal", "method": {"name": "r²SCAN", "program": "dft", "known_error": "In our tests on 21 metals, its reflectance near 633 nm missed the measured one by 4 percentage points in the median, but by 19 to 28 in copper, TiN and AuAl₂, and in an earlier test by 38 in VN."}, "notes": ["The spectrum is that of independent particles, without local fields or spin–orbit coupling. The free electrons' damping isn't calculated, but taken as 0.1 eV. The transitions between bands are smeared by 0.1 eV, and their lifetimes, which would smooth peaks and dips, are left out.", "A reflectance is a flat surface's at normal incidence, and the colour is that of its mirror reflection in daylight. They and ε are means over polarisations. The film is free-standing and has that mean ε, and the sunlight is AM1.5G. The sphere is far smaller than the wavelength, and a value for a range is a mean over photon energy. The dip is the lowest clear local minimum from 390 to 750 nm, and its place is only rough.", "The lowest plasmon is taken as the first energy at which ε₁ rises through zero with an ε₂ under 2, or under 5 if that zero is sharp. The strongest peak of energy loss can lie far higher. Over 8 eV ε₁ often grazes zero, so the plasmon can be many eV wide, and another zero could have counted. Its energy hasn't been tested against measurement."], "values": {"unscreened_plasma_energy_of_free_electrons_eV": 3.67, "least_unscreened_plasma_energy_over_polarisations_eV": 3.26, "polarisation_of_plasmon_and_onset": "along c", "lowest_plasmon_eV": 16.58, "interband_onset_eV": null, "reflectance_percent": {"450 nm": 51, "550 nm": 49, "633 nm": 48, "650 nm": 49}, "permittivity_at_633_nm": {"ε1": 4.8, "ε2": 17}, "dip_in_reflectance": {"wavelength_nm": 600, "reflectance_percent": 46}, "interband_ε2": {"0.5 eV": 28, "0.75 eV": 18, "1 eV": 26, "1.25 eV": 27, "1.5 eV": 25, "2 eV": 17, "3 eV": 17, "5 eV": 8.4}, "colour_CIELAB": {"L*": 75, "a*": -2, "b*": -2, "C*": 3}, "sunlight_absorbed_by_an_opaque_piece_percent": 47, "daylight_through_a_10_nm_film_percent": 23, "width_of_hyperbolic_range_eV": 0.0, "absorption_of_a_small_sphere_in_water_um2_per_um3": {"400 to 700 nm": 12, "700 to 1350 nm": 5.0}, "mean_interband_ε2_from_800_to_2500_nm": 24}, "structure": {"cell": {"a": 8.366, "c": 5.898}, "sites": [["Hf", "4d", "1/3", "2/3", 0], ["Hf", "6g", 0.333, 0, 0.25], ["Zr", "2b", 0, 0, 0], ["Al", "6g", 0.665, 0, 0.25]], "relaxed_in": "r²SCAN", "starting_structure": "a calculated one from the Alexandria database"}, "ground_state": {"method": "r²SCAN", "program": "dft", "energy_above_hull_meV_per_atom": 44, "magnetic_order": "none"}, "notes_on_the_results": {"notes": ["The free electrons' plasma energy is 3.67 eV (3.3 across c and 4.4 along c). The plasmon is given for light polarised along c, where the crystal conducts best. That polarisation's ε₁ first rises through zero at 0.93 eV, but with an ε₂ of 15 that is too damped to count as a plasmon. The lowest zero that is sharp, or has little loss, is the plasmon at 16.58 eV.", "Up to 8 eV, the mean ε₂ of the transitions between bands has local peaks of 28 at 1.2 eV and 7.1 at 7.6 eV. For light polarised along c, the ε₂ of the transitions between bands is already over 1 at 0.3 eV, the lowest energy that is looked at, so no onset is given. A clear window, in which it stays under 1 just above the plasmon, is looked for only where the plasmon lies under 5 eV.", "At 633 nm, depending on the polarisation, it reflects 49% across c and 45% along c, a contrast of 4 points.", "The absorption of a small sphere of it in water has no strong, clear peak between 0.5 and 5 eV, but rises to 64 μm² per μm³ by 5 eV. The sphere's plasmon needs ε₁ near −3.5 and a small ε₂.", "From 6.84 eV to 7.52 eV, ε₁ is negative for one polarisation and positive for another, and that is the widest of several such stretches. But to count as hyperbolic it has to be larger in size than ε₂ in both, and no such range is 0.05 eV wide. Within that stretch it comes nearest at 7.41 eV, where ε is 1.1 + 6.5i across c and −1.1 + 6.6i along c."]}, "run_times": {"this_property": ["r²SCAN single point with independent-particle optics (18 atoms, 216 k-points, 317 bands, k·p interpolation between the k-points): 6.9 min on 4 vCPUs (Intel Xeon)."]}}